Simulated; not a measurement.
{"formula": "GaF3", "space_group": "R-3c", "property": "elastic stiffness", "method": {"name": "r²SCAN, from the stresses under strains of about 1% with the atoms relaxed, at 0 K", "program": "dft", "known_error": "In our tests of r²SCAN on semiconductors and insulators without moments, the bulk modulus was typically 6% from the measured one (167 crystals), and the shear modulus 4%, mostly too high (57)."}, "notes": ["The constants are the independent ones, in Voigt's notation, with x along a and y in the plane of a and b.", "The first three moduli are a polycrystal's, as Hill's means of Reuss's and Voigt's bounds, and they give the sound speeds and the Debye temperature. The hydrostatic bulk modulus is a single crystal's, in the limit of zero pressure. The minimum conductivity is Cahill's estimate of what vibrations alone would carry in the same solid fully disordered, at high temperature, and isn't the crystal's.", "An elastically stable crystal can still have unstable vibrations.", "The remaining notes are on the crystal's structure and ground state.", "The gap of a halide in r²SCAN is typically 25 to 35% too narrow, by our tests."], "caution": "Some of these results are doubtful; see the notes after them.", "structure": {"cell": {"a": 4.936, "c": 13.1}, "sites": [["Ga", "6b", 0, 0, 0], ["F", "18e", 0.3805, 0, 0.25]], "relaxed_in": "r²SCAN", "starting_structure": "a measured one from the Crystallography Open Database"}, "values": {"bulk_modulus_GPa": 43.5, "shear_modulus_GPa": 50.7, "young_modulus_GPa": 110, "poisson_ratio": 0.08, "elastically_stable": true, "elastic_constants_GPa": {"C11": 94.1, "C12": -20.4, "C13": 39.0, "C33": 148, "C44": 74.0, "C14": -31.7}, "density_g_per_cm3": 4.57, "hydrostatic_bulk_modulus_GPa": 36.8, "bulk_modulus_bounds_GPa": [36.8, 50.2], "shear_modulus_bounds_GPa": [41.9, 59.6], "universal_anisotropy_index": 2.5, "bulk_over_shear_modulus": 0.86, "young_moduli_along_x_y_z_GPa": [66.1, 66.1, 107], "linear_compressibilities_along_x_y_z_per_TPa": [13.9, 13.9, -0.55], "longitudinal_sound_speed_km_per_s": 4.93, "transverse_sound_speed_km_per_s": 3.33, "mean_sound_speed_km_per_s": 3.64, "debye_temperature_K": 480, "minimum_lattice_thermal_conductivity_W_per_m_K": 1.3}, "measured": ["The measured bulk modulus is 28 GPa, by high-pressure x-ray diffraction (Jørgensen et al., 2017).", "A bulk modulus that is fitted to volumes under pressure depends on how fast the fit lets it rise with pressure, and can be off by several per cent. At room temperature it also tends to lie below its value at 0 K.", "Measured: density 4.47 g/cm³ (trigonal, heated in F2 at 630 C).", "Measured: density 4.47 g/cm³ (rhombohedral)."], "ground_state": {"method": "r²SCAN", "program": "dft", "energy_above_hull_meV_per_atom": 0, "magnetic_order": "none"}, "notes_on_the_results": {"notes": ["The crystal is so anisotropic that its polycrystal's moduli are only a rough guide."]}, "run_times": {"this_property": ["r²SCAN relaxation in a fixed cell for the elastic constants, 4 runs (8 atoms, 6×6×6 k-mesh): from 5 s (3 steps) to 7 s (4 steps) on 16 vCPUs (AMD EPYC), summing to 25 s.", "r²SCAN relaxation in a fixed cell for the elastic constants (8 atoms, 6×6×6 k-mesh, 1 step): 4 s on 4 vCPUs (AMD EPYC).", "Together these used 6.9 vCPU-minutes."]}}